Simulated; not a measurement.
{"formula": "Lu2Ti4O11", "space_group": "C2/c", "property": "point defect", "of": {"defect": "Cl on O's site", "site": ["O", "8f", 0.2202, 0.1539, 0.7885]}, "method": {"name": "HSE06 supercell at one k-point, with the atoms held where r²SCAN left them after a search in PBEsol, and corrected for its size", "program": "VASP 6.6.1, with our DFT code for the band gap and the permittivities, and pydefect 0.10.1 for the correction"}, "notes": ["Only the nearest neighbours are listed, so longer bonds may be left out.", "In such a compound of Ti, HSE06's gap may be too wide as well as too narrow, and the levels' depths err with it.", "The remaining notes are on the crystal's structure and ground state.", "In a wide-gap oxide of Ti, V, Nb, Ta, Mo or W, the gap in r²SCAN is typically 0 to 15% below the measured edge of absorption, by our tests."], "caution": "Some of these results are doubtful; see the notes after them.", "values": {"host_band_gap_eV": 4.81, "stable_charges": [1, 0], "further_charges_may_be_stable": true, "transition_levels": [{"charges": "+1/0", "above_valence_band_eV": 3.94, "below_conduction_band_eV": 0.87}]}, "structure": {"cell": {"a": 13.235, "b": 4.991, "c": 12.79, "beta": 111.08}, "sites": [["Lu", "8f", 0.1883, -0.0021, 0.1156], ["Ti", "8f", 0.0319, 0.4815, 0.4031], ["Ti", "8f", 0.1118, 0.0161, 0.8236], ["O", "4e", 0, 0.6819, 0.25], ["O", "8f", 0.0427, 0.1607, 0.1681], ["O", "8f", 0.0763, 0.3504, 0.5551], ["O", "8f", 0.1275, 0.2024, 0.9545], ["O", "8f", 0.1641, 0.3103, 0.39], ["O", "8f", 0.2202, 0.1539, 0.7885]], "relaxed_in": "r²SCAN", "starting_structure": "a guess, made by putting other elements into another crystal's structure, and relaxing or resizing it with learned potentials"}, "ground_state": {"method": "r²SCAN", "program": "our DFT code", "energy_above_hull_meV_per_atom": 5, "magnetic_order": "none"}, "notes_on_the_results": {"notes": ["Charges from +1 to −1 were calculated, in a supercell of 102 atoms whose images lie 10.0 Å apart. There, at one mean-value k-point, away from Γ, VASP relaxed eleven defect structures with PBEsol, and then, with r²SCAN, the best at each charge that the defect held. A relaxation stops, often at its first step in the second functional, once it is predicted to gain under 4 meV more in the first or 8 meV in the second, and that gain is counted. One that runs out of steps may have up to 50 meV left. The size correction (after Kumagai and Oba) uses a static permittivity of 18 to 47 by axis. Of three sites it is on the one that is lowest at a charge of +1, by 0.26 and 0.62 eV in PBEsol. Its other charges were started only there, and on another site its levels may differ. Of the six sites that O has, only three were calculated.", "VASP then ran HSE06 on three of the defect's structures and on the perfect cell, with the atoms held. Those are the states that were stable in r²SCAN or might become so, and the hybrid hasn't tested any other charge. The valence-band top is the perfect cell's highest level, moved by r²SCAN's step from its k-point to the true top, and the gap of 4.8 eV is HSE06's by our DFT code.", "A charge of −1 isn't counted, since its last carriers may belong to the host, and stay near the defect only in so small a cell. But it may be a real state of the defect.", "As the Fermi level rises through the gap, the defect's charge seems to go from +1 to 0, then −1. (+1/0) lies 3.94 eV above the valence-band top and 0.87 eV below the conduction-band bottom. (0/−1) isn't settled, and came out 4.54 eV above the valence-band top and 0.27 eV below the conduction-band bottom.", "Counting from the valence-band top, the study from r²SCAN's energies, in the same gap, has (+1/0) at 3.90 eV. Not all of that study's levels are settled.", "At a charge of +1, it has 1 Ti at 2.35 Å, 2 Lu at 2.56 Å and 2 O at 2.83 Å, where O had 1 Ti at 1.79 Å, 2 Lu at 2.22 Å and 1 O at 2.89 Å, and lies 0.4 Å off the site. At a charge of 0, with one unpaired electron and 65% of the atoms' spin on one Ti, it has 1 Ti at 2.35 Å, 2 Lu at 2.53 to 2.56 Å and 2 O at 2.85 Å, where O had 1 Ti at 1.79 Å, 2 Lu at 2.22 Å and 1 O at 2.89 Å, and lies 0.4 Å off the site. At a charge of −1, it has 1 Ti at 2.37 Å, 2 Lu at 2.52 to 2.55 Å and 3 O at 2.84 to 2.88 Å, where O had 1 Ti at 1.79 Å, 2 Lu at 2.22 Å and 2 O at 2.89 Å, and lies 0.4 Å off the site.", "At a charge of −1, HSE06 leaves a force of 0.8 eV/Å, net of any in the perfect cell, on an atom, so that state might gain up to some tenths of an eV by relaxing.", "At a charge of −1 the extra electrons spread widely from each of the search's usual starting structures that settled in PBEsol, whose conduction band lies too low. So three distorted starting structures were relaxed again at a k-point where that band lies 0.08 eV higher. None gave a settled structure with those electrons localised in the gap. A DX centre isn't ruled out."], "on_the_method": {"known_error": "Twenty donors' levels were 0.13 eV from measured ones on average, but the eight deeper than 0.1 eV were 0.3 off and the worst 1.2."}}, "run_times": {"this_property": ["Our DFT code, r²SCAN single point (34 atoms, 30 k-points): 36 s on 4 vCPUs (Intel Xeon).", "Our DFT code, HSE06 single point with band energies (34 atoms, 25 k-points, bands at 5 k-points): 3.6 min on 16 vCPUs (AMD EPYC).", "Our DFT code, r²SCAN single point with band energies (34 atoms, 54 k-points, bands at 4 k-points): 7 s on 16 vCPUs (AMD EPYC).", "Our DFT code, r²SCAN DFPT Γ-point phonons, permittivity and Born charges with their ground state (34 atoms, 30 k-points, further k-points of its own for the field's response): 2.1 min on 16 vCPUs (AMD EPYC).", "pydefect, finite-size charge corrections, 13 runs: 2 to 3 s each on 4 vCPUs, summing to 33 s.", "Its runs, timed or not, include those on the perfect crystal, and the semilocal search for the defect's structures."]}}